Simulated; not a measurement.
{"formula": "Ca2As2O7", "space_group": "C2/m", "property": "electronic permittivity and Born charges", "method": {"name": "HSE06 perturbation theory, with the ions held, on the structure from r²SCAN", "program": "dft", "known_error": "In our tests of HSE06 on 19 crystals without moments, the electronic permittivity was typically 2% from the measured one, and at worst 35% too low."}, "notes": ["The indices and the reflectance, at normal incidence, hold well below the gap and above the vibrations, and the polarisability is by Clausius and Mossotti's relation. A single permittivity is a mean over directions, and the single index and the reflectance follow from the mean electronic permittivity. The principal indices are listed lowest first, and the birefringence is their spread.", "Tensors have x along a and y in the plane of a and b, and a Born tensor is that of the atom at its site's listed position, with a row for each direction of the field. An element's sites are numbered in the structure's order.", "The remaining notes are on the crystal's structure and ground state.", "A real form can lie above another if it is made at high pressure or temperature. DFT can also misrank two forms, as r²SCAN puts rutile above anatase, and hcp Co above bcc.", "The gap in r²SCAN is typically 20 to 30% too narrow, by our tests."], "caution": "Some of these results are doubtful; see the notes after them.", "structure": {"cell": {"a": 7.064, "b": 9.321, "c": 4.909, "beta": 101.5}, "sites": [["Ca", "4g", 0, 0.3067, 0], ["As", "4i", 0.226, 0, 0.4092], ["O", "2c", 0, 0, 0.5], ["O", "4i", 0.381, 0, 0.7135], ["O", "8j", 0.2341, 0.1494, 0.2237]], "relaxed_in": "r²SCAN", "starting_structure": "a calculated one from the Materials Project"}, "values": {"electronic_permittivity": 2.77, "refractive_index": 1.67, "principal_refractive_indices": [1.652, 1.652, 1.691], "birefringence": 0.038, "reflectance_below_the_gap": 0.062, "electronic_polarisability_Å3_per_formula_unit": 14.0, "electronic_permittivity_tensor": [[2.86, 0, 0], [0, 2.73, 0], [0, 0, 2.73]], "born_charges_e": [{"site": "Ca", "mean": 2.47, "tensor": [[2.44, 0, 0.08], [0, 2.55, 0], [0.09, 0, 2.44]]}, {"site": "As", "mean": 3.73, "tensor": [[4.44, 0, -0.19], [0, 3.28, 0], [-0.19, 0, 3.46]]}, {"site": "O1", "mean": -2.1, "tensor": [[-4.14, 0, 0.83], [0, -0.96, 0], [0.81, 0, -1.2]]}, {"site": "O2", "mean": -1.74, "tensor": [[-1.66, 0, -0.59], [0, -1.43, 0], [-0.45, 0, -2.12]]}, {"site": "O3", "mean": -1.71, "tensor": [[-1.57, -0.08, 0.15], [0.04, -1.96, 0.59], [0.07, 0.6, -1.59]]}]}, "ground_state": {"method": "r²SCAN", "program": "dft", "energy_above_hull_meV_per_atom": 9, "magnetic_order": "none"}, "notes_on_the_results": {"notes": ["The structure's stability wasn't tested in HSE06. In r²SCAN a vibration at Γ is imaginary, at 59i cm⁻¹.", "The remaining notes are on the crystal's structure and ground state.", "The crystal lies 9 meV per atom above another structure of this formula, one built by analogy with a form of Ca₂V₂O₇, in space group P-1."]}, "run_times": {"this_property": ["HSE06 single point (11 atoms, 16 k-points): 7 s on 16 vCPUs (AMD EPYC).", "HSE06 DFPT permittivity and Born charges with their ground state (11 atoms, 16 k-points, 16-point k-mesh for the field's response in a reduced basis, 12-point k-mesh for the exact exchange in that response): 11 min on 16 vCPUs (AMD EPYC).", "Together these used 3.0 vCPU-hours."]}}